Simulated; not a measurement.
{"material": "amorphous Ti₆₀Si₂₀La₁₄Hf₆ oxide", "nominal_atomic_percent": {"Hf": 2.05, "La": 4.78, "O": 65.87, "Si": 6.83, "Ti": 20.48}, "how_its_cells_were_made": "The learned potential PET-MAD-S 1.6 cooled 6 melts of about 99 atoms (starting temperature 2900 to 3600 K) at 64 to 79 K/ps, with its pressure corrected to DFT's, to 45% of their starting temperature, and then to 300 K in a few ps. VASP, in r²SCAN+rVV10 without spin, then relaxed each glass's atoms and volume at 0 K. Springs kept the hot anions from pairing. So fast a quench leaves more disorder than a real glass has, and the composition may really crystallise or unmix.", "cell": "Number 3 of 6. One cell's values scatter about the glass's.", "atoms_in_the_cell": {"Hf": 2, "La": 4, "O": 66, "Si": 7, "Ti": 21}, "structure": {"method": "A learned potential's quench, last relaxed in r²SCAN+rVV10 by our DFT code.", "cubic_cell_side_angstrom": 10.527, "positions_angstrom": {"Hf": [[2.77, 9.12, 2.29], [5.16, 6.25, 3.46]], "La": [[8.34, 6.89, 9.17], [5.18, 5.97, 7.04], [4.46, 1.34, 10.3], [10.38, 2.78, 6.62]], "O": [[0.54, 2.82, 9.3], [1.88, 3.18, 2.76], [6.36, 2.74, 4.49], [4.04, 3.13, 1.43], [5.51, 7.52, 10.41], [4.07, 9.54, 0.78], [8.85, 5.99, 4.73], [9.6, 6.67, 2.2], [4.58, 0.87, 6.03], [1.73, 6.4, 9.2], [3.23, 9.42, 6.38], [0.19, 0.67, 7.79], [3.59, 4.86, 3.65], [4.39, 5.8, 1.33], [10.21, 0.03, 10.45], [8.55, 9.19, 8.35], [9.19, 2.95, 0.7], [1.35, 4.54, 7.5], [3.24, 2.69, 8.81], [10.02, 5.2, 10.08], [6.17, 4.38, 2.42], [10.53, 1.58, 2.44], [9.87, 6.43, 7.18], [8.2, 0.7, 6.95], [1.94, 1.46, 0.55], [8.7, 3.39, 8.67], [2.47, 10.42, 8.9], [6.11, 5.3, 4.93], [6.57, 5.22, 9.06], [8.9, 9.56, 2.82], [8.42, 3.64, 5.85], [8.14, 8.18, 0.75], [6.23, 1.54, 8.52], [2.39, 7.52, 0.79], [3.96, 2.27, 4.13], [2.66, 6.61, 6.31], [1.29, 5.69, 2.3], [3.64, 8.1, 8.58], [3.7, 3.89, 6.09], [6.75, 10.11, 4.62], [0.73, 9.09, 2.2], [9.15, 3.91, 3.17], [9.18, 8.47, 5.63], [3.31, 7.47, 3.31], [8.01, 1.6, 2.68], [1.14, 8.48, 7.53], [1.94, 4.58, 0.29], [6.3, 10.04, 10.02], [1.82, 1.93, 5.38], [0.73, 7.29, 4.5], [4.0, 5.34, 9.25], [4.87, 7.65, 5.21], [6.94, 6.96, 2.94], [1.75, 9.47, 4.43], [7.41, 6.86, 6.89], [2.47, 0.63, 2.84], [10.13, 0.13, 5.15], [10.45, 7.81, 10.43], [5.99, 3.66, 7.09], [0.87, 4.51, 4.85], [6.24, 9.18, 2.02], [7.6, 5.72, 0.75], [5.94, 9.37, 7.26], [5.67, 1.14, 2.07], [4.14, 9.81, 3.98], [6.12, 3.23, 10.42]], "Si": [[8.04, 6.9, 1.79], [9.76, 3.61, 9.89], [2.58, 9.15, 7.89], [5.63, 9.01, 0.54], [1.56, 1.74, 2.1], [8.76, 6.93, 6.05], [9.22, 2.55, 2.27]], "Ti": [[7.66, 4.26, 4.46], [5.29, 9.5, 5.51], [2.93, 4.55, 1.86], [7.01, 10.37, 8.24], [6.83, 3.33, 8.67], [2.73, 7.94, 5.04], [5.33, 2.7, 2.8], [3.63, 6.99, 10.06], [9.83, 9.14, 1.03], [0.95, 0.89, 9.5], [2.4, 4.18, 9.01], [2.52, 3.63, 4.7], [10.3, 9.24, 4.14], [1.19, 6.47, 7.47], [0.79, 6.31, 0.55], [5.08, 2.62, 5.82], [3.0, 0.58, 4.8], [0.05, 5.79, 3.73], [7.15, 10.48, 2.92], [5.93, 4.97, 0.43], [9.51, 10.04, 6.94]]}}, "density": {"method": "The volume that VASP's r²SCAN+rVV10 gave after the learned potential's quench.", "known_error": "It was 4% from the measured density (root mean square) in 45 oxide glasses and dense films.", "g_per_cm3": 4.51}, "thermal_conductivity": {"method": "Calculated by the harmonic theory of Allen and Feldman, in r²SCAN+rVV10 without spin, by our plane-wave PAW DFT code. That relaxed the cell's atoms again at its volume, to 0.003 eV/Å, and found its force constants by perturbation theory, at 500 eV and Γ. They were interpolated to 4×4×4 wavevectors, with the long-ranged forces of the Born charges. A mode's diffusivity sums its couplings to the others by the heat flux, and we gave that sum's delta function a Gaussian's standard deviation of 1.3 meV, which is four spacings of the lower half of the modes. The modes have Bose–Einstein statistics, and the structure is frozen at every temperature. Anharmonicity, the long free paths of sound waves, any electrons' heat and a film's interfaces are left out.", "known_error": "It usually reads low, and it failed its check on films. For about 55 bulk oxide glasses at room temperature, it gave a median 0.8 of the measured value, and 0.65 to 1.1 for eight in ten. About a quarter of those were measured as diffusivities, which we multiplied by our own heat capacities. For 19 oxide and nitride films the median was 0.8 too, but that range was 0.5 to 1.6, and it predicted the changes between one laboratory's films no better than assuming none. In–Zn and In–Ga–Zn oxides read 0.45 to 0.75, and no oxide of Hf or Zr could be checked. Other temperatures are nearly unchecked, and the cold values can be much lower still, as Si₃N₄'s was at 100 K.", "cautions": ["Some of these results are doubtful; see the notes after them."], "at_300_k_w_per_m_k": 0.999, "along_x_y_and_z_at_300_k_w_per_m_k": [1.01, 1.0, 0.984], "by_temperature_w_per_m_k": {"100 K": 0.451, "150 K": 0.656, "200 K": 0.808, "250 K": 0.919, "300 K": 0.999, "400 K": 1.1, "500 K": 1.16, "600 K": 1.2}, "notes_on_the_results": {"cautions": ["In this cell, some interpolated modes away from Γ are imaginary, and are left out.", "In this cell, halving or doubling the Gaussian changes the value at 100 K by 10%."]}}, "dielectric_response": {"method": "Perturbation theory in r²SCAN+rVV10 by our DFT code, on a shifted 2×2×2 mesh, with the ions' part from the harmonic modes at Γ. One soft mode can dominate that part in a cell.", "known_error": "These weren't themselves checked against measurements. In 356 oxide cells both constants were a median 2% above those of a method in VASP, whose static constant erred by about 25% against measured oxides. That one was 1.6 to 1.8 times too high for five of nine films with much La or Zr, and only 0.4 to 0.6 of the four highest measured constants, those of Nb₂O₅, SrTa₂O₆, LaLuO₃ and a bismuth borate.", "electronic_dielectric_constant": 4.66, "static_dielectric_constant": 25.2, "mean_born_charges_e": {"Hf": 5.16, "La": 4.58, "O": -2.4, "Si": 3.82, "Ti": 4.89}}, "run_times": ["r²SCAN+rVV10 relaxation, perturbation theory with a field and Allen–Feldman sums in our DFT code (100 atoms): 536 s on 16 vCPUs (AMD EPYC)."]}